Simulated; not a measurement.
{"formula": "PdSb2O6", "space_group": "P321", "property": "Mössbauer parameters", "of": {"nucleus": "121Sb"}, "method": {"name": "r²SCAN", "program": "dft", "known_error": "In our tests its isomer shifts missed 16 measured ones by 0.5 mm/s on average, and its quadrupole couplings missed 83 measured ones of various elements, three of them Sb's, by 10% in the median."}, "notes": ["The parameters are for atoms at rest. Velocities are for the γ ray of 37.13 keV. The coupling is eQVzz, for the ground level's tabulated quadrupole moment Q of −543 mb (Stone, IAEA, INDC(NDS)-0833, 2021). A site's number counts its element's sites in the structure's order.", "The hyperfine field rests on the calculated magnetic order, leaves out its orbital and dipolar parts, and isn't given as a value. At Sb in Pd₂MnSb it was 15% too large (Phys. Rev. C 13, OSTI 7362589).", "The isomer shift is against InSb, from the density at the nucleus by a straight line that is fitted to the measured shifts of 16 sites. In our tests that line put InSb itself at +0.47 mm/s, and not at zero. How well it ranks similar crystals hasn't been tested.", "Spin–orbit coupling is left out, which can move the gradients at and beside Sb. In our tests it moved some heavy elements' by next to nothing, and Bi's in Bi₂Se₃ by over half.", "The gradients are those of the magnetic state, whose order, uneven filling of the orbitals or slight distortion can give a site a gradient or an asymmetry that the structure's symmetry forbids.", "Where the asymmetry is near 1, the signs and Vzz's axis say little.", "A range runs over a site's atoms, which the magnetic state makes differ.", "The remaining notes are on the crystal's structure and ground state.", "Without a U, r²SCAN can turn an insulating oxide or halide with moments into a metal.", "r²SCAN can give a metal moments that are too large, or that the real one lacks, and can choose the wrong order."], "caution": "The crystal's structure or ground state is in some doubt; see the notes after the results.", "values": {"sites": {"Sb1": {"isomer_shift_mm_per_s": {"from": 7.08, "to": 7.1}, "quadrupole_coupling_mm_per_s": {"from": -1.3, "to": -1.21}, "Vzz_1e21_V_per_m2": {"from": 2.75, "to": 2.96}, "asymmetry": {"from": 0.22, "to": 0.43}, "contact_hyperfine_field_T": null}, "Sb2": {"isomer_shift_mm_per_s": 7.24, "quadrupole_coupling_mm_per_s": {"from": -1.55, "to": -1.33}, "Vzz_1e21_V_per_m2": {"from": 3.04, "to": 3.55}, "asymmetry": {"from": 0.47, "to": 0.9}, "Vzz_axis": "at right angles to c", "contact_hyperfine_field_T": null}}, "mean_isomer_shift_mm_per_s": 7.17}, "structure": {"cell": {"a": 8.947, "c": 4.506}, "sites": [["Pd", "1a", 0, 0, 0], ["Pd", "2d", "1/3", "2/3", 0.4995], ["Sb", "3e", 0.3487, 0, 0], ["Sb", "3f", 0.6826, 0, 0.5], ["O", "6g", 0.0957, 0.5595, 0.251], ["O", "6g", 0.11, 0.238, 0.2461], ["O", "6g", 0.2135, 0.4288, 0.7489]], "relaxed_in": "r²SCAN", "starting_structure": "a calculated one from the Alexandria database"}, "ground_state": {"method": "r²SCAN", "program": "dft", "energy_above_hull_meV_per_atom": 90, "magnetic_order": "antiferromagnetic", "kind_of_order_is_decided_in_this_method": false}, "notes_on_the_results": {"notes": ["At Sb1 the calculation gives a contact hyperfine field of size 3.3 to 22.7 T.", "At Sb2 the calculation gives a contact hyperfine field of size 9.0 to 10.4 T.", "By Löwdin's projections, Sb1's valence shell holds 1.04 s and 1.72 p electrons, of which the p orbital along the axis of Vzz holds 0.56 electrons, and the two across it 0.58 each on average; Sb2's valence shell holds 1.03 s and 1.74 p electrons, of which the p orbital along the axis of Vzz holds 0.57 electrons, and the two across it 0.58 each on average. These counts move charge from anions to cations, so they compare only between sites with like neighbours, and to about 0.03 electron. In our tests an imbalance of under 0.2 electron followed the gradient poorly. In a few test crystals an s electron was worth about −19 mm/s of shift, and a p electron +1.", "The remaining notes are on the crystal's structure and ground state.", "The crystal lies 90 meV per atom above another structure of this formula, one built by analogy with a form of NiSb₂O₆, in space group P4_2/mnm.", "The magnetic order is undecided, since the lowest states are too close to rank with confidence."]}, "run_times": {"this_property": ["r²SCAN single point with electric field gradients, 2 runs (54 atoms, spin-polarised): 3.8 min (84 k-points) and 5.0 min (180 k-points) on 16 vCPUs (Intel Xeon).", "r²SCAN single point (54 atoms, 180 k-points, spin-polarised): 9.7 min on 16 vCPUs (Intel Xeon).", "Together these used 4.9 vCPU-hours."]}}